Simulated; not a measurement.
{"formula": "Cu3VS4", "space_group": "P-43m", "property": "the optical frequencies, with the atoms that move in each", "method": {"name": "lattice dynamics at Γ, starting from the crystal as relaxed in r²SCANh", "program": "our DFT code", "run_in": "r²SCANh", "as_run": ["Our DFT code calculated the vibrations at Γ by perturbation theory in r²SCANh, for the relaxed crystal. The force constants come from a coarser k-mesh than usual, and are corrected by the change that r²SCAN shows between the two."], "in_general": "The harmonic frequencies at the zone centre of the primitive cell are calculated in the ground state's own method and magnetic order, for a metal or an insulator. They leave out the longitudinal shift, anharmonicity and the rest of the zone, so they can't show that a crystal is stable. Against 15 or more crystals' measurements, r²SCAN's and HSE06's highest frequency was typically 2 or 3% off, more if soft. Our DFT code gives the force constants, or VASP the forces on displaced atoms, from which our own scripts take them. The scripts impose the crystal's symmetry and the acoustic sum rule, and find the modes."}, "notes": ["Our DFT code calculated the vibrations at Γ by perturbation theory in r²SCANh, for the relaxed crystal. The force constants come from a coarser k-mesh than usual, and are corrected by the change that r²SCAN shows between the two."], "structure": {"cell": {"a": 5.392}, "sites": [["Cu", "3c", 0, 0.5, 0.5], ["V", "1b", 0.5, 0.5, 0.5], ["S", "4e", 0.2654, 0.2654, 0.2654]], "relaxed_in": "r²SCANh", "starting_structure": "a measured one from the Crystallography Open Database"}, "values": {"lowest_optical_vibration_at_Γ_in_cm⁻¹": 91, "highest_vibration_at_Γ_without_the_longitudinal_shift_in_cm⁻¹": 461}, "notes_on_the_results": {"notes": ["Optical vibrations at Γ in cm⁻¹, each with the element that has the largest share of its kinetic energy: 91 (×3, 85% Cu), 157 (×3, 92% Cu), 210 (×3, 42% Cu), 270 (×3, 85% S), 296 (×3, 85% S), 313 (×2, 100% S), 406 (100% S), 461 (×3, 51% V). In a polar crystal these are the transverse frequencies.", "Each element's frequency in cm⁻¹, if one of its atoms moved in every primitive cell, all in step, with the other atoms held, as a root mean square over sites and directions: Cu 158, V 352 and S 305. The root mean square of all the frequencies at Γ, with the three acoustic ones as zero, is 267 cm⁻¹."]}, "run_times": {"this_calculation": ["Our DFT code, r²SCANh DFPT Γ-point phonons with their ground state (8 atoms, 54 k-points): 3.4 min on 16 vCPUs (AMD EPYC).", "Our DFT code, r²SCAN DFPT Γ-point phonons with their ground state (8 atoms, 54 k-points): 54 s on 4 vCPUs (AMD EPYC).", "Our DFT code, r²SCAN DFPT Γ-point phonons with their ground state (8 atoms, 5×5×5 k-mesh): 29 s on 16 vCPUs (AMD EPYC).", "Together these used 65 vCPU-minutes."]}}